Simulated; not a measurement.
{"formula": "LuCu3S3", "space_group": "R-3", "property": "Bader charges", "method": {"name": "r²SCAN, with Bader's analysis of the density", "program": "our DFT code", "known_error": "In our tests on over 100 crystals, our DFT code's and VASP's mean charges of an element differed by 0.01 e in the median, and by about 0.3 e at most, in perchlorates, where our DFT code's match a calculation with all the electrons."}, "notes": ["A Bader charge is not an oxidation state: in a salt it's usually smaller, and in an alloy it also counts how the atoms share the space.", "Our own script averages the atoms' charges, and gives any maximum of the density on a bond between two like atoms of a non-metal or metalloid to those atoms.", "The remaining notes are on the crystal's structure and ground state.", "r²SCAN puts Cu's and Ag's filled d levels too high, so such a compound's gap is typically 0.6 to 1.1 eV too narrow, and can close."], "caution": "The crystal's structure or ground state is in some doubt; see the notes after the results.", "structure": {"cell": {"a": 6.612, "c": 18.821}, "sites": [["Lu", "6c", 0, 0, 0.1663], ["Cu", "18f", 0, 0.3374, 0.376], ["S", "18f", 0.0013, 0.6691, 0.7513]], "relaxed_in": "r²SCAN", "starting_structure": "a calculated one from the Materials Project"}, "values": {"mean_charges_e": {"Lu": 1.92, "Cu": 0.48, "S": -1.12}, "mean_basin_volumes_Å3": {"Lu": 13.3, "Cu": 12.6, "S": 22.6}}, "ground_state": {"method": "r²SCAN", "program": "our DFT code", "energy_above_hull_meV_per_atom": 8, "magnetic_order": "none"}, "notes_on_the_results": {"notes": ["The remaining notes are on the crystal's structure and ground state.", "Only estimates put some other structures of this formula higher, so one may still be lower. They rest partly on a stored DFT result in our DFT code's r²SCAN+rVV10, shifted by a fit to the scale of our DFT code's r²SCAN, and partly on a structure that a learned potential relaxed, and DFT didn't."]}, "run_times": {"this_property": ["Our DFT code, r²SCAN single point with Bader charges (14 atoms, 196 k-points): 64 s on 4 vCPUs (Intel Xeon)."]}}